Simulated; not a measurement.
{"subject": "A step of wet etching: the Si–Si bond of SiH₂(OH)–SiH₃, attacked in water by HO₂⁻, as an oxidant, with 3 further water molecules", "context": "The cluster is a free molecule that stands for one site of silicon, with no lattice to hold it. The etchant is met in the SC-1 clean. Clusters and etchants are crossed systematically, so this needn't be a workable etch, and one step's rate isn't a film's etch rate.", "cluster_smiles": "O[SiH2:1][SiH3:2]", "etchant_smiles": "[O-:3][OH:4]", "numbered_atoms": "1 is the centre, 2 leaves it, and 3 or an atom like it attacks, and parts from 4. Protons on N, O, S and halogens are free to move, so the names are of the starting forms.", "total_charge": -1, "method": {"search": "A learned potential (OrbMol-v2), with a correction for the solvent that we fitted to DFT, searched at random for the complexes, intermediates and saddles, with protons passing directly or by way of the other molecules. It kept only paths on which the named etchant breaks the named bond, though a water may bind the centre too, and which leave the cluster's other bonds whole. So an attack by another of the molecules, on another bond or on a capping group may be faster. Most of that search ran on a quicker network that we taught to copy the potential, which then refined the lowest. All structures are closed shells, so no path by way of radicals, or of the solid's own electrons and holes, was searched.", "structures_and_vibrations": "B3LYP-D4 in PySCF, in a C-PCM continuum of water with SMD's radii (but at least 2 Å for metals), then converged the lowest candidates, followed each saddle downhill to both its ends by relaxations in short steps, and gave the vibrations, by differences of its forces. Its basis is def2-SVP on H to F, and def2-TZVP on heavier atoms without the main groups' f functions, with diffuse functions on N, chalcogens and halogens. Every structure, vibration and energy here is from DFT or beyond. ", "energies": "Final energies are single points by PySCF, in the def2-TZVPD basis with density fitting, in SMD's continuum of water at 25 °C, with SMD18's radii for Br and I and at least 2 Å for each metal. Elements past Kr have def2's scalar-relativistic core potentials, and there is no other relativity, no spin–orbit coupling and no counterpoise correction. The second continuum is C-PCM, with 1.2 times the van der Waals radii (1.32 Å for H, and at least 2.4 Å for metals) and no surface tensions. The values in a vacuum are on the same structures. There most ions with two or more negative charges don't bind their last electrons, which only the basis holds in. CCSD(T) is a composite estimate of its basis limit in a vacuum, with ωB97M-V's solvation energy added: Hartree–Fock in quadruple zeta, MP2's correlation extrapolated from triple and quadruple zeta (both by PySCF), and Psi4's DLPNO-CCSD(T) less its local MP2 in triple zeta, with its normal cut-offs, but for a tight one on pairs and looser ones on triples. The bases are jun-cc-pV(n+d)Z for H, B to F and Al to Cl, cc-pwCVnZ for the d block, and aug-cc-pwCVnZ less its highest diffuse shell for the heavier p block, with core potentials from Cu on. The d block's outer cores and the heavier p block's d shells are correlated, and other cores are frozen. On 14 small reactions of ours, the local approximation was 0.014 eV (0.6% of their mean size) from canonical CCSD(T) on average, and at most 0.04 eV (3%), and bound every complex a little too weakly.", "charges_and_bond_orders": "Charges, Wiberg's bond orders (both in intrinsic atomic orbitals) and frontier levels are ωB97M-V's in SMD. Atoms are numbered by their lines in that point's own structure, and angles are in degrees.", "free_energies": "A free energy adds to each method's energy the zero-point and thermal terms of a rigid rotor and harmonic oscillator, with Grimme's free-rotor entropy for soft modes, at 1 mol/L. Each state is the lowest arrangement that was found for it, with no symmetry number or entropy of conformers, so values are for one bond. Changes of conformer and of hydrogen bonds, the moves of protons away from an intermediate's centre or within the reactants' and products' complexes, and a metal's uptake of water are all taken to be fast.", "barriers_and_rates": "The barrier is the largest rise in free energy along the path, from the separate reactants, their complex, or any intermediate that is reached before that rise's top. B3LYP-D4, with estimated thermal terms, judges which minima off the path are so reached. But where such a minimum seemed deep enough to raise the barrier, and its way in lay within about 30 kJ/mol of that top, ωB97M-V at 25 °C settles it for all methods. Every method's barrier is along the path that is lowest by ωB97M-V, which needn't be its own lowest. Rates are Eyring's, with no tunnelling or recrossing. The continuum is that of pure water at 25 °C at every temperature, which is a rough stand-in for a hot or concentrated bath, and its own entropy is counted in the energy. Bringing molecules together costs a gas's entropy here, so a barrier from the separate reactants probably grows too fast with temperature, by roughly 15 kJ/mol in 100 K, and these rates give no reliable activation energy."}, "known_errors": "These calculations missed their check against measurements, in every method. On 31 measured rates of molecules in water, ωB97M-V's barriers are 13 kJ/mol (17%) off on average, which is over a hundredfold in rate. It orders 49 of 53 clearly different pairs of molecules' rates rightly, but its differences are about as far off as the measured ones are large. Against 19 etch rates of Si, Ge and their compounds, each taken as one site's barrier, it's 27 kJ/mol (30%) off, and orders only 16 of 21 clear pairs rightly, so it doesn't predict selectivities. Its 22 activation energies are 30 kJ/mol (51%) too low on average. No molecule tested an oxidation, fluoride's attack on Si, or any bond of Si or Ge but Si–O, and nothing tested HfO₂, ZrO₂, a low-k film or any III–V compound but AlN. For Si–Si and Si–H bonds, ωB97M-V's barriers are 4 kJ/mol (5%) off on average against five etch rates of silicon, in baths with no oxidant. In our oxidations by peroxides, ωB97M-V is on average 14 kJ/mol (about 12% of the barrier) above CCSD(T) at 100 highest saddles whose O–O is over 1.7 Å, by up to 49, but on average level with it at 292 shorter ones. So a barrier with a long O–O is probably too high, and its choice between two mechanisms with unlike O–O lengths is unreliable. The products' complex is the lowest oxidised form that was found, which may lie further steps beyond the last saddle. In our own tests, three new searches in place of the one, with an earlier and less thorough way of following them up, moved 102 barriers by 4 kJ/mol (6%) on average, 13 of them by over 10, and by at most 26. Converging and vibrating the structures again in a triple-zeta basis on every atom moved 21 smaller cases' barriers by 1.2 kJ/mol (1.4%) on average, and by at most 4. The forces leave out the grid's response. Adding it, on a finer grid, moved 34 structures' free energies by 0.3 kJ/mol on average (0.4% of a typical barrier), and by at most 3.", "separate_reactants": {"about": "The zero of every level is the cluster alone at 1 mol/L, and the etchant together with its waters at 1 mol/L, each in the continuum. The etchant's waters are arranged as in a further search, for forms with fewer hydrogen bonds, whose softer vibrations lower the free energy. ", "cluster": {"centre": "Si2", "centre's_charge": 0.87, "centre's_neighbours": [{"atoms": "Si2–Si3", "group": "SiH₃, which leaves", "length_ang": 2.346, "bond_order": 0.99, "charge": 0.37}, {"atoms": "Si2–O1", "group": "OH", "length_ang": 1.669, "bond_order": 0.75, "charge": -0.92, "hydrogen_bonds_accepted": 0, "angle_from_the_leaving_atom": 106}, {"atoms": "Si2–H5", "group": "H", "length_ang": 1.489, "bond_order": 0.91, "charge": -0.18, "angle_from_the_leaving_atom": 111}, {"atoms": "Si2–H6", "group": "H", "length_ang": 1.489, "bond_order": 0.9, "charge": -0.18, "angle_from_the_leaving_atom": 111}], "highest_filled_eV": -10.13, "lowest_empty_eV": 0.879}, "etchant_with_its_waters": {"molecules": "HO₂⁻ + 3 H₂O", "highest_filled_eV": -8.871, "imaginary_modes_counted_as_real_per_cm": ["54i"]}}, "mechanism": "oxidation in several steps", "lowest_path_found": [{"point": "the reactants' complex", "molecules": "Si₂H₅O⁻ + H₂O₂ + 3 H₂O", "free_energy_at_25_C_kJ_per_mol": {"ωB97M-V": 3.7, "PBE0-D3(BJ)": -1.9, "r²SCAN-D4": -4.1, "LC-ωPBE-D3(BJ)": 5.4, "CCSD(T)": 3.5, "ωB97M-V in C-PCM": -1.9}, "energy_without_thermal_terms_by_ωB97M-V_kJ_per_mol": -65.4, "centre": "Si2", "centre's_charge": 0.86, "centre's_neighbours": [{"atoms": "Si2–Si3", "group": "SiH₃, which leaves", "length_ang": 2.361, "bond_order": 0.94, "charge": 0.3}, {"atoms": "Si2–O1", "group": "O", "length_ang": 1.619, "bond_order": 0.88, "charge": -1.02, "hydrogen_bonds_accepted": 3, "angle_from_the_leaving_atom": 112}, {"atoms": "Si2–H10", "group": "H", "length_ang": 1.498, "bond_order": 0.88, "charge": -0.2, "angle_from_the_leaving_atom": 107}, {"atoms": "Si2–H11", "group": "H", "length_ang": 1.499, "bond_order": 0.88, "charge": -0.2, "angle_from_the_leaving_atom": 107}]}, {"point": "saddle 1", "what": "Between the two ends of its descents, Si2–O4 forms.", "unstable_mode_per_cm": "66i", "that_mode_mostly_changes": ["Si2–O4"], "free_energy_at_25_C_kJ_per_mol": {"ωB97M-V": 29.1, "PBE0-D3(BJ)": 32.0, "r²SCAN-D4": 25.8, "LC-ωPBE-D3(BJ)": 37.1, "CCSD(T)": 33.8, "ωB97M-V in C-PCM": 22.6}, "energy_without_thermal_terms_by_ωB97M-V_kJ_per_mol": -46.1, "centre": "Si2", "centre's_charge": 0.88, "centre's_neighbours": [{"atoms": "Si2–Si3", "group": "SiH₃, which leaves", "length_ang": 2.345, "bond_order": 0.94, "charge": 0.32}, {"atoms": "Si2–O1", "group": "OH", "length_ang": 1.68, "bond_order": 0.73, "charge": -0.93, "hydrogen_bonds_accepted": 0, "angle_from_the_leaving_atom": 117}, {"atoms": "Si2–O4", "group": "O(O)", "length_ang": 2.29, "bond_order": 0.19, "charge": -0.53, "hydrogen_bonds_accepted": 2, "angle_from_the_leaving_atom": 78}, {"atoms": "Si2–H10", "group": "H", "length_ang": 1.49, "bond_order": 0.88, "charge": -0.2, "angle_from_the_leaving_atom": 114}, {"atoms": "Si2–H11", "group": "H", "length_ang": 1.513, "bond_order": 0.84, "charge": -0.23, "angle_from_the_leaving_atom": 105}]}, {"point": "intermediate 1", "what": "an adduct", "molecules": "Si₂H₇O₃⁻ + 3 H₂O", "free_energy_at_25_C_kJ_per_mol": {"ωB97M-V": 8.8, "PBE0-D3(BJ)": 12.2, "r²SCAN-D4": 8.3, "LC-ωPBE-D3(BJ)": 15.7, "CCSD(T)": 13.1, "ωB97M-V in C-PCM": 2.2}, "energy_without_thermal_terms_by_ωB97M-V_kJ_per_mol": -63.9, "centre": "Si2", "centre's_charge": 0.87, "centre's_neighbours": [{"atoms": "Si2–Si3", "group": "SiH₃, which leaves", "length_ang": 2.358, "bond_order": 0.94, "charge": 0.31}, {"atoms": "Si2–O1", "group": "OH", "length_ang": 1.802, "bond_order": 0.51, "charge": -0.92, "hydrogen_bonds_accepted": 1, "angle_from_the_leaving_atom": 95}, {"atoms": "Si2–O5", "group": "O(O)", "length_ang": 1.893, "bond_order": 0.43, "charge": -0.54, "hydrogen_bonds_accepted": 1, "angle_from_the_leaving_atom": 94}, {"atoms": "Si2–H10", "group": "H", "length_ang": 1.496, "bond_order": 0.88, "charge": -0.21, "angle_from_the_leaving_atom": 116}, {"atoms": "Si2–H11", "group": "H", "length_ang": 1.498, "bond_order": 0.86, "charge": -0.21, "angle_from_the_leaving_atom": 119}]}, {"point": "saddle 2", "what": "Between the two ends of its descents, Si3–O4 forms, Si2–Si3 breaks, O4–O5 breaks and H9 moves from O1 to O5.", "unstable_mode_per_cm": "394i", "that_mode_mostly_changes": ["O4–O5", "Si3–O4"], "free_energy_at_25_C_kJ_per_mol": {"ωB97M-V": 31.4, "PBE0-D3(BJ)": 22.8, "r²SCAN-D4": -3.6, "LC-ωPBE-D3(BJ)": 57.1, "CCSD(T)": 26.4, "ωB97M-V in C-PCM": 21.9}, "energy_without_thermal_terms_by_ωB97M-V_kJ_per_mol": -41.2, "centre": "Si2", "centre's_charge": 1.04, "centre's_neighbours": [{"atoms": "Si2–Si3", "group": "SiH₃, which leaves", "length_ang": 2.482, "bond_order": 0.68, "charge": 0.26}, {"atoms": "Si2–O1", "group": "OH", "length_ang": 1.734, "bond_order": 0.59, "charge": -0.91, "hydrogen_bonds_accepted": 1, "angle_from_the_leaving_atom": 155}, {"atoms": "Si2–O4", "group": "O(O)", "length_ang": 1.736, "bond_order": 0.61, "charge": -0.6, "hydrogen_bonds_accepted": 0, "angle_from_the_leaving_atom": 71}, {"atoms": "Si2–H10", "group": "H", "length_ang": 1.515, "bond_order": 0.8, "charge": -0.25, "angle_from_the_leaving_atom": 87}, {"atoms": "Si2–H11", "group": "H", "length_ang": 1.494, "bond_order": 0.86, "charge": -0.23, "angle_from_the_leaving_atom": 100}], "other_changing_bonds": [{"atoms": "Si3–O4", "length_ang": 2.529, "bond_order": 0.16}, {"atoms": "O4–O5", "length_ang": 1.612, "bond_order": 0.82}], "other_imaginary_modes_counted_as_real_per_cm": ["17i"]}, {"point": "the products' complex", "molecules": "Si₂H₅O₂⁻ + 4 H₂O", "free_energy_at_25_C_kJ_per_mol": {"ωB97M-V": -531.3, "PBE0-D3(BJ)": -507.0, "r²SCAN-D4": -524.2, "LC-ωPBE-D3(BJ)": -514.9, "CCSD(T)": -539.2, "ωB97M-V in C-PCM": -537.4}, "energy_without_thermal_terms_by_ωB97M-V_kJ_per_mol": -609.0, "centre": "Si2", "centre's_charge": 1.36, "centre's_neighbours": [{"atoms": "Si2–Si3", "group": "SiH₃(O), which leaves", "length_ang": 3.107, "bond_order": 0, "charge": 1.03}, {"atoms": "Si2–O1", "group": "O", "length_ang": 1.597, "bond_order": 0.94, "charge": -1.04, "hydrogen_bonds_accepted": 3}, {"atoms": "Si2–O4", "group": "O(Si)", "length_ang": 1.668, "bond_order": 0.67, "charge": -1.03, "hydrogen_bonds_accepted": 0}, {"atoms": "Si2–H10", "group": "H", "length_ang": 1.491, "bond_order": 0.84, "charge": -0.23}, {"atoms": "Si2–H11", "group": "H", "length_ang": 1.492, "bond_order": 0.84, "charge": -0.24}]}], "barrier": {"at_25_C_kJ_per_mol": {"ωB97M-V": 31.4, "PBE0-D3(BJ)": 33.9, "r²SCAN-D4": 30.0, "LC-ωPBE-D3(BJ)": 57.1, "CCSD(T)": 33.8, "ωB97M-V in C-PCM": 24.5}, "range_over_the_methods_kJ_per_mol": 32.6, "that_range_as_percent_of_ωB97M-V's_barrier": 104, "by_ωB97M-V_it_runs": "from the separate reactants to saddle 2", "its_parts_by_ωB97M-V_kJ_per_mol": {"energy_in_a_vacuum": -115.3, "the_continuum": 74.1, "zero_point_energy": 13.4, "thermal_enthalpy": -5.3, "minus_T_times_entropy": 64.5}, "the_same_rise_by_the_structures'_B3LYP-D4_kJ_per_mol": 35.6}, "rates": [{"celsius": 25, "barrier_by_ωB97M-V_kJ_per_mol": 31.4, "log10_of_the_rate_per_second_with_1_mol_per_L_of_etchant": {"ωB97M-V": 7.3, "PBE0-D3(BJ)": 6.9, "r²SCAN-D4": 7.5, "LC-ωPBE-D3(BJ)": 2.8, "CCSD(T)": 6.9, "ωB97M-V in C-PCM": 8.5}, "log10_of_the_dilute_rate_constant_from_the_separate_reactants_by_ωB97M-V_L_per_mol_s": 7.3}, {"celsius": 80, "barrier_by_ωB97M-V_kJ_per_mol": 42.7, "log10_of_the_rate_per_second_with_1_mol_per_L_of_etchant": {"ωB97M-V": 6.6, "PBE0-D3(BJ)": 6.5, "r²SCAN-D4": 7.4, "LC-ωPBE-D3(BJ)": 2.7, "CCSD(T)": 6.2, "ωB97M-V in C-PCM": 7.9}}], "net_reaction": {"about": "That bond's reaction with the neutral reagent, between separate molecules in the continuum with no explicit water, each at 1 mol/L but for water, which is pure. The path's own products may differ from these, as by taking up water. Against eight measured equilibria, ωB97M-V's net reactions are 28 kJ/mol (109%) too favourable for the four in which HF replaces a borate's OH, and 6 (47%) off on average for the rest.", "smiles": "OO + O[SiH2][SiH3] >> O + O[SiH2]O[SiH3]", "free_energy_at_25_C_kJ_per_mol": {"ωB97M-V": -537.0, "PBE0-D3(BJ)": -510.4, "r²SCAN-D4": -525.4, "LC-ωPBE-D3(BJ)": -524.8, "CCSD(T)": -546.7, "ωB97M-V in C-PCM": -539.2}, "energy_without_thermal_terms_by_ωB97M-V_kJ_per_mol": -553.7}, "other_saddles_or_held_points": {"about": "These are the structures' own B3LYP-D4 energies, with no thermal terms, above the reactants' complex. None is on the paths above.", "list": [{"between": ["the reactants' complex", "an intermediate with the bond whole"], "is_a_saddle": true, "energy_kJ_per_mol": 36.5, "changing_bonds_ang": ["Si–O 2.80"]}, {"between": ["intermediate 1", "an intermediate with the bond whole"], "is_a_saddle": true, "energy_kJ_per_mol": 50.9, "changing_bonds_ang": ["Si–O 2.97", "Si–O 2.07"]}]}, "starts_in_the_search": 8892, "series": ["Si–SiH₃, with H or OH on the centre, in which what changes is the number of OH groups on the centre", "MH₂(OH)–M′H₃, in which what changes is the elements M and M′", "SiH₂(OH) bound to a larger piece of Si or SiGe, in which what changes is the group that leaves", "SiH₂(OH) bound to a substituted Si, in which what changes is the group that leaves", "SiH₂(OH) bound to a dopant, in which what changes is the group that leaves", "SiH₂(OH)–SiH₃ with each etchant"], "structures_ang": {"the separate cluster": ["O 1.200 1.192 0.939", "Si -0.329 0.684 0.506", "Si -0.036 -1.177 -0.893", "H 1.281 1.957 1.530", "H -1.120 0.325 1.715", "H -1.060 1.772 -0.199", "H 0.677 -2.265 -0.173", "H -1.366 -1.682 -1.326", "H 0.752 -0.807 -2.098"], "the reactants' complex": ["O 0.098 -0.219 -1.151", "Si 1.650 -0.441 -0.747", "Si 1.943 -0.730 1.578", "O -0.853 2.170 -0.925", "O -0.216 2.603 0.300", "O -0.910 -1.261 -3.373", "O -1.675 1.194 2.085", "O -1.743 -1.032 0.545", "H -2.584 1.519 2.168", "H 2.519 0.708 -1.158", "H 2.242 -1.645 -1.414", "H 1.509 0.466 2.353", "H 3.375 -0.980 1.914", "H 1.162 -1.892 2.092", "H -0.761 2.147 0.999", "H -0.585 -0.713 -4.102", "H -0.467 1.234 -1.051", "H -0.507 -0.855 -2.551", "H -1.749 0.341 1.579", "H -1.421 -1.836 0.978", "H -1.027 -0.779 -0.118"], "saddle 1": ["O 2.493 -0.757 1.077", "Si 1.007 -0.573 1.838", "Si -0.615 -2.217 1.430", "O 0.328 -0.045 -0.283", "O 1.126 -0.690 -1.320", "O 0.996 2.500 -0.640", "O -2.068 0.175 -1.390", "O -1.492 2.878 -1.912", "H 2.401 -0.761 0.103", "H 0.441 0.796 1.992", "H 1.493 -0.839 3.246", "H -1.976 -1.617 1.321", "H -0.705 -3.284 2.472", "H -0.335 -2.912 0.140", "H 0.706 -1.564 -1.414", "H 1.738 2.501 -1.263", "H 0.783 1.529 -0.490", "H -1.182 0.055 -0.931", "H -2.730 0.001 -0.704", "H -0.597 2.862 -1.505", "H -1.813 1.960 -1.766"], "intermediate 1": ["O 1.135 -1.696 0.269", "Si -0.271 -0.717 -0.290", "Si -1.630 -2.580 -0.779", "O -2.759 0.472 0.008", "O -1.581 0.534 -0.841", "O 1.587 2.568 1.468", "O 2.908 0.089 1.240", "O -0.517 2.959 -0.362", "H 1.552 -2.227 -0.427", "H -0.393 -0.150 1.088", "H 0.491 -0.060 -1.401", "H -0.850 -3.631 -1.502", "H -2.831 -2.296 -1.616", "H -2.125 -3.241 0.466", "H -2.409 0.707 0.889", "H 0.874 2.641 0.795", "H 2.002 1.688 1.329", "H 3.622 0.167 0.590", "H 2.300 -0.609 0.870", "H -0.926 2.080 -0.591", "H -0.181 3.304 -1.203"], "saddle 2": ["O 0.413 -1.990 -0.592", "Si -1.099 -1.148 -0.695", "Si -2.629 0.782 -0.388", "O -0.433 0.230 -1.513", "O 0.997 0.028 -2.230", "O 2.215 1.846 -0.547", "O 0.891 1.242 1.776", "O 1.512 -1.422 1.812", "H 1.034 -1.608 -1.247", "H -1.476 -1.565 0.712", "H -1.910 -1.985 -1.629", "H -3.061 1.688 -1.499", "H -3.914 0.249 0.185", "H -2.111 1.699 0.682", "H 1.509 0.667 -1.674", "H 3.153 1.683 -0.368", "H 1.754 1.655 0.309", "H 1.051 0.267 1.854", "H -0.064 1.335 1.632", "H 1.123 -1.705 0.941", "H 1.047 -1.949 2.479"], "the products' complex": ["O -0.433 0.716 0.336", "Si -1.560 1.348 -0.602", "Si -1.048 -0.738 -2.846", "O -1.601 0.617 -2.100", "O 2.325 -0.756 2.150", "O 0.270 1.058 2.856", "O -0.199 -1.906 0.931", "O 2.096 0.448 -0.393", "H 1.656 -0.156 2.549", "H -1.342 2.794 -0.889", "H -2.932 1.190 -0.038", "H -1.406 -0.648 -4.282", "H -1.673 -1.952 -2.264", "H 0.427 -0.851 -2.717", "H 2.400 -0.408 1.234", "H -0.070 0.973 1.915", "H -0.420 0.662 3.409", "H 0.655 -1.846 1.397", "H -0.367 -0.959 0.676", "H 1.123 0.579 -0.177", "H 2.098 -0.165 -1.143"]}, "run_times": ["search by a learned potential (OrbMol-v2) plus a model of solvation, 2 runs (12 to 21 atoms): 329 to 1,322 s each on 16 vCPUs (AMD EPYC).", "convergence of saddles, with the descents to their ends, by B3LYP-D4 in C-PCM water, in PySCF, 4 runs (21 atoms): 372 to 411 s each on 8 vCPUs (AMD EPYC, Intel Xeon).", "relaxation of the lowest candidates by B3LYP-D4 in C-PCM water, in PySCF, 3 runs (21 atoms): 250 to 439 s each on 8 vCPUs (AMD EPYC, Intel Xeon).", "vibrations by B3LYP-D4 in C-PCM water, in PySCF, 5 runs (21 atoms): 290 to 415 s each on 16 vCPUs (AMD EPYC, Intel Xeon).", "search by a learned potential (OrbMol-v2) plus a model of solvation, 4 runs (3 to 10 atoms): 10 to 256 s each on 4 vCPUs (AMD EPYC).", "relaxation of the lowest candidates by B3LYP-D4 in C-PCM water, in PySCF, 5 runs (3 to 12 atoms): 17 to 348 s each on 4 vCPUs (AMD EPYC).", "vibrations by B3LYP-D4 in C-PCM water, in PySCF, 5 runs (3 to 12 atoms): 7 to 170 s each on 4 vCPUs (AMD EPYC, Intel Xeon).", "def2-TZVPD single points in PySCF, in four functionals in SMD water, and in ωB97M-V also in C-PCM and a vacuum, 10 runs (3 to 21 atoms): 18 to 365 s each on 4 vCPUs (AMD EPYC, Intel Xeon)."]}